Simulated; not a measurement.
{"formula": "InAs", "crystal": "InAs", "space_group": "F-43m", "property": "how much a point defect lowers the lattice thermal conductivity", "of": {"defect": "Ti on In's site", "site": "4a (0, 0, 0)", "charge": 1, "unpaired_electrons": 0, "guest's_distance_from_that_site_in_r²SCAN_Å": 0.0, "masses_amu": {"Ti": 47.9, "In": 114.8}, "1e20_per_cm3_as_percent_of_the_atoms": 0.29}, "series": ["Defects on In's site in InAs, at a charge of +1, as scatterers of heat", "Ti on In's site in InAs, at each charge, as a scatterer of heat", "Ti on In's site in different crystals, at a charge of +1, as a scatterer of heat"], "method": {"programs": "VASP 6.6.1 for the forces, phono3py 4.13 for three-phonon scattering and the Boltzmann equation, FourPhonon 1.3 for four-phonon scattering, and our own scripts for the sum over the three lowest branches, isotope scattering (by Tamura's formula), relaxations, force constants and T-matrix", "steps": ["The defect's spin and starting structure were taken from a separate search of ours in VASP, among several structures. By that search's energies in r²SCAN+rVV10, set against HSE06's band edges, this is its stable charge for Fermi levels from 0 to 0.42 eV above the valence-band top, in a gap of 0.43 eV.", "It was relaxed in r²SCAN in supercells of 64 and 216 sites, and from r²SCAN's structure in HSE06 and in PBEsol in 64, each at that method's own lattice constants, in a uniform background charge. Since one k-point can distort a defect in the small supercell, r²SCAN relaxed it there with 4 symmetric ones, and the force that one alone then leaves was taken out of the other two methods' relaxations. Its distances and stretching constants are given for the large supercell in r²SCAN, and for the small one in the other two.", "In each of those, force constants were calculated for the guest and its first neighbours, and for any far-moved or spin-bearing atoms and their neighbours, by moves of ±0.02 Å, with symmetry used for equivalent atoms. In r²SCAN's small supercell that was done for the nearest 17 atoms, out to about the second neighbours, and every method takes the outer ones' part from there. HSE06 and PBEsol take the change from the small supercell to the large one from r²SCAN. Further out, to about 12 Å, the change in the force constants comes from the defect's strain and the pure crystal's third-order constants.", "Each phonon's rate of scattering is the T-matrix's, which holds to all orders for one defect in an endless crystal (after Mingo and others, 2010). It's averaged over the defect's orientations, multiplied by the concentration, and added to the phonon's other rates. A rate that is given for a frequency is a weighted mean over the phonons within about 12% of it, each scaled to it as the fourth power (or within about 20% and as the square, for the pure crystal's). So near a sharp resonance it can be far from the rate at that very frequency. Mass and bonds interfere, so their separate parts don't add up to the whole. A resonance here is a frequency at which one scattering channel's phase shift rises through an odd multiple of π/2, where that channel scatters as strongly as it can. It may be sharp or very broad, and is counted only if the shift goes on by at least 0.1π before it falls back. The shifts are found with the crystal's spectrum smoothed over about 0.2% of its highest frequency, so a resonance that needs a sharper feature of that spectrum, such as a flat band's edge, isn't counted. In 200 tests on coarser grids of frequencies and wavevectors, 96% gave the same result within 3%. In the others the lowest resonance moved by up to 60%, or was found on only one grid.", "The pure crystal was relaxed in each method, at 0 K and with no thermal expansion. HSE06's was relaxed in r²SCAN with the hybrid's change in the forces and stress added, as found in a supercell of 64 atoms.", "Its harmonic force constants come from moving each atom by ±0.02 Å, in r²SCAN in a supercell of 216 atoms. HSE06's and PBEsol's are those, plus the method's own difference from r²SCAN in 64 atoms. Each supercell has one k-point, away from Γ, and a cutoff of 420 eV. The host's In has its d shell in the PAW core. The dipoles' long-range part has VASP's Born charges in PBEsol, and the electronic permittivity in HSE06 from our DFT code. It's multiplied by 1.01 in HSE06 and 0.86 in PBEsol, as fitted to their distant force constants.", "Its third- and fourth-order constants were fitted to the forces in small, randomly shaken supercells, in r²SCAN and in PBEsol. HSE06 has no fit of its own. It takes r²SCAN's, with the third order multiplied by 1.03, the ratio of the two methods' cubic forces in one shaken supercell.", "The conductivity is the lattice's alone, with three-phonon, four-phonon and natural isotope scattering, and is a mean over directions unless one is named. Relaxation times were summed over a mesh of 29,791 wavevectors, except in the three lowest branches, which our own script summed over 6,000 distinct ones that crowd towards Γ. There the three- and four-phonon rates are interpolated, with the three-phonon ones near Γ calculated on meshes two and four times as fine. For longer waves than were calculated, both are taken to fall as the square of the frequency. What the full solution of the Boltzmann equation adds to the relaxation times' result was taken from a mesh of 9,261 wavevectors, and the tunnelling between branches was added."], "known_error": "This method missed our pass mark against measurements at 300 K. For 11 impurities that give few free carriers, r²SCAN's added thermal resistivity is typically off by a factor of 1.6, either way, where the mark was 1.5. The worst three are off by 2.5 to 3, and the conductivity itself typically by 22%. Of 21 pairs of their samples that differ clearly, 15 are in the right order. A twelfth impurity gave no result. It's much worse for dopants that give free carriers. For five in Si, 3C-SiC and GaN, the measured added resistivity is typically four times r²SCAN's, and can be far more, probably because the carriers' own scattering is left out. So these values aren't those of a crystal with that many free carriers. The change in the force constants is cut off beyond the nearest atoms, in every method alike. Against r²SCAN's own forces for a frozen sound wave, on ten dopants, that put the bonds' part of the scattering off by about 10% in the middle of the acoustic band, and by a typical factor of 1.5 (2.7 at worst) at the lowest frequencies tested, either way. Against published calculations of 12 defects, r²SCAN's added resistivity is within 40% for nine. For three shallow dopants it's about two to four times smaller than theirs, which we haven't explained."}, "results": {"r²SCAN": {"mean_conductivity_at_300_K_without_free_carriers_W_per_m_K": {"pure": 25.3, "1e17 per cm³": 25.3, "1e18 per cm³": 25.1, "1e19 per cm³": 23.8, "1e20 per cm³": 17.1, "1e21 per cm³": 8.22}, "defects_per_cm3_that_lower_it_by": {"a tenth": 1.8e+19, "half": 2.8e+20}, "with_1e20_defects_per_cm3": {"fall_at_300_K_percent": 32, "added_thermal_resistivity_at_300_K_m_K_per_kW": 19, "conductivity_at_300_K_with_part_of_the_scattering_W_per_m_K": {"the change of mass alone": 21.7, "the change of the bonds alone": 18.2}, "other_conductivities_W_per_m_K": {"at 200 K": {"pure": 42.9, "with_defects": 24.4}, "at 400 K": {"pure": 17.5, "with_defects": 13.0}, "at 600 K": {"pure": 10.3, "with_defects": 8.6}, "with boundaries that limit free paths to 20 nm, at 300 K": {"pure": 3.37, "with_defects": 2.82}, "with boundaries that limit free paths to 100 nm, at 300 K": {"pure": 7.73, "with_defects": 5.7}, "with boundaries that limit free paths to 1000 nm, at 300 K": {"pure": 16.4, "with_defects": 10.7}}, "below_which_half_of_the_heat_is_carried_by_relaxation_times_at_300_K": {"frequency_THz": {"pure": 1.1}, "free_path_nm": {"pure": 420}}, "mean_scattering_rates_of_phonons_at_300_K_per_ns": {"0.5 THz": {"by_the_defects": 0.11, "by_their_mass_alone": 0.021, "by_their_bonds_alone": 0.093, "in_the_pure_crystal": 2.8}, "1 THz": {"by_the_defects": 3.6, "by_their_mass_alone": 0.48, "by_their_bonds_alone": 3.1, "in_the_pure_crystal": 5.0}, "1.5 THz": {"by_the_defects": 26, "by_their_mass_alone": 5.9, "by_their_bonds_alone": 23, "in_the_pure_crystal": 29}, "2 THz": {"by_the_defects": 67, "by_their_mass_alone": 25, "by_their_bonds_alone": 52, "in_the_pure_crystal": 100}}}, "lowest_resonance": {"frequency_THz": 2.4}, "the_guest's_neighbours": [{"to": "4 As", "distance_Å": 2.5, "stretching_constant_eV_per_Å2": 6.1}], "In's_neighbours_in_the_pure_crystal": [{"to": "4 As", "distance_Å": 2.65, "stretching_constant_eV_per_Å2": 5.2}], "principal_stiffnesses_against_moving_that_atom_alone_eV_per_Å2": {"Ti": [11.1, 11.1, 11.1], "In in the pure crystal": [8.2, 8.2, 8.2]}}, "HSE06": {"mean_conductivity_at_300_K_without_free_carriers_W_per_m_K": {"pure": 28.4, "1e17 per cm³": 28.4, "1e18 per cm³": 28.2, "1e19 per cm³": 26.5, "1e20 per cm³": 18.5, "1e21 per cm³": 8.66}, "defects_per_cm3_that_lower_it_by": {"a tenth": 1.6e+19, "half": 2.4e+20}, "with_1e20_defects_per_cm3": {"fall_at_300_K_percent": 35, "added_thermal_resistivity_at_300_K_m_K_per_kW": 19, "conductivity_at_300_K_with_part_of_the_scattering_W_per_m_K": {"the change of mass alone": 24.4, "the change of the bonds alone": 19.7}, "other_conductivities_W_per_m_K": {"at 200 K": {"pure": 47.7, "with_defects": 26.3}, "at 400 K": {"pure": 19.9, "with_defects": 14.3}, "at 600 K": {"pure": 11.9, "with_defects": 9.59}, "with boundaries that limit free paths to 20 nm, at 300 K": {"pure": 3.5, "with_defects": 2.91}, "with boundaries that limit free paths to 100 nm, at 300 K": {"pure": 8.21, "with_defects": 5.97}, "with boundaries that limit free paths to 1000 nm, at 300 K": {"pure": 18.0, "with_defects": 11.4}}, "below_which_half_of_the_heat_is_carried_by_relaxation_times_at_300_K": {"frequency_THz": {"pure": 1.1}, "free_path_nm": {"pure": 470}}, "mean_scattering_rates_of_phonons_at_300_K_per_ns": {"0.5 THz": {"by_the_defects": 0.11, "by_their_mass_alone": 0.019, "by_their_bonds_alone": 0.091, "in_the_pure_crystal": 2.5}, "1 THz": {"by_the_defects": 3.1, "by_their_mass_alone": 0.4, "by_their_bonds_alone": 2.8, "in_the_pure_crystal": 4.1}, "1.5 THz": {"by_the_defects": 24, "by_their_mass_alone": 4.3, "by_their_bonds_alone": 21, "in_the_pure_crystal": 23}, "2 THz": {"by_the_defects": 64, "by_their_mass_alone": 27, "by_their_bonds_alone": 52, "in_the_pure_crystal": 88}}}, "lowest_resonance": {"frequency_THz": 2.0}, "the_guest's_neighbours": [{"to": "4 As", "distance_Å": 2.5, "stretching_constant_eV_per_Å2": 6.0}], "In's_neighbours_in_the_pure_crystal": [{"to": "4 As", "distance_Å": 2.65, "stretching_constant_eV_per_Å2": 5.3}], "principal_stiffnesses_against_moving_that_atom_alone_eV_per_Å2": {"Ti": [11.1, 11.1, 11.1], "In in the pure crystal": [8.4, 8.4, 8.4]}}, "PBEsol": {"mean_conductivity_at_300_K_without_free_carriers_W_per_m_K": {"pure": 21.6, "1e17 per cm³": 21.5, "1e18 per cm³": 21.4, "1e19 per cm³": 19.8, "1e20 per cm³": 13.4, "1e21 per cm³": 6.49}, "defects_per_cm3_that_lower_it_by": {"a tenth": 1.3e+19, "half": 2.1e+20}, "with_1e20_defects_per_cm3": {"fall_at_300_K_percent": 38, "added_thermal_resistivity_at_300_K_m_K_per_kW": 28, "conductivity_at_300_K_with_part_of_the_scattering_W_per_m_K": {"the change of mass alone": 18.5, "the change of the bonds alone": 14.1}, "other_conductivities_W_per_m_K": {"at 200 K": {"pure": 37.1, "with_defects": 19.1}, "at 400 K": {"pure": 14.6, "with_defects": 10.2}, "at 600 K": {"pure": 8.51, "with_defects": 6.78}, "with boundaries that limit free paths to 20 nm, at 300 K": {"pure": 3.21, "with_defects": 2.55}, "with boundaries that limit free paths to 100 nm, at 300 K": {"pure": 7.06, "with_defects": 4.77}, "with boundaries that limit free paths to 1000 nm, at 300 K": {"pure": 14.2, "with_defects": 8.37}}, "below_which_half_of_the_heat_is_carried_by_relaxation_times_at_300_K": {"frequency_THz": {"pure": 1.0}, "free_path_nm": {"pure": 360}}, "mean_scattering_rates_of_phonons_at_300_K_per_ns": {"0.5 THz": {"by_the_defects": 0.25, "by_their_mass_alone": 0.025, "by_their_bonds_alone": 0.22, "in_the_pure_crystal": 3.2}, "1 THz": {"by_the_defects": 9.8, "by_their_mass_alone": 0.64, "by_their_bonds_alone": 9.2, "in_the_pure_crystal": 7.5}, "1.5 THz": {"by_the_defects": 51, "by_their_mass_alone": 11, "by_their_bonds_alone": 49, "in_the_pure_crystal": 40}, "2 THz": {"by_the_defects": 61, "by_their_mass_alone": 25, "by_their_bonds_alone": 40, "in_the_pure_crystal": 110}}}, "lowest_resonance": {"frequency_THz": 1.8}, "the_guest's_neighbours": [{"to": "4 As", "distance_Å": 2.49, "stretching_constant_eV_per_Å2": 6.1}], "In's_neighbours_in_the_pure_crystal": [{"to": "4 As", "distance_Å": 2.65, "stretching_constant_eV_per_Å2": 5.2}], "principal_stiffnesses_against_moving_that_atom_alone_eV_per_Å2": {"Ti": [10.9, 10.9, 10.9], "In in the pure crystal": [7.9, 7.9, 7.9]}}}, "agreement": "At 300 K, 1e20 of these defects per cm³ lower the mean conductivity by 32% in r²SCAN, 35% in HSE06 and 38% in PBEsol. So the methods roughly agree on the added resistivity, whose largest value is 1.51 times the smallest. Beside that of the In that it replaces, the guest's mean stiffness is 36% higher in r²SCAN, 33% higher in HSE06 and 38% higher in PBEsol. In every method the change of the bonds alone scatters more than that of mass. The lowest resonance is at 2.4 THz in r²SCAN, 2.0 THz in HSE06 and 1.8 THz in PBEsol.", "structure": {"host": {"cell_in_Å": {"r²SCAN": {"a": 6.131}, "HSE06": {"a": 6.109}, "PBEsol": {"a": 6.123}}, "sites_in_r²SCAN": [["In", "4a", 0.0, 0.0, 0.0], ["As", "4c", 0.25, 0.25, 0.25]], "starting_structure": "a measured one from the Crystallography Open Database"}, "the_guest's_place_in_r²SCAN_as_fractions_of_the_cell": [0.0, 0.0, 0.0], "nearby_atoms_in_r²SCAN_in_Å_from_the_guest_with_x_along_a_and_y_in_the_plane_of_a_and_b": [["Ti", 0.0, 0.0, 0.0], ["As", 1.44, 1.44, 1.44], ["As", -1.44, -1.44, 1.44], ["As", -1.44, 1.44, -1.44], ["As", 1.44, -1.44, -1.44], ["In", 3.05, 3.05, -0.02], ["In", -3.05, -3.05, -0.02], ["In", -3.05, -0.02, -3.05], ["In", 0.02, 3.05, -3.05], ["In", 3.05, -0.02, 3.05], ["In", 0.02, -3.05, 3.05], ["In", 3.05, -3.05, 0.02], ["In", -0.02, -3.05, -3.05], ["In", 3.05, 0.02, -3.05], ["In", -3.05, 3.05, 0.02], ["In", -3.05, 0.02, 3.05], ["In", -0.02, 3.05, 3.05]]}, "notes": {"on all the methods": ["These values are for this defect alone, spread at random, with no clusters or precipitates. The higher concentrations may be far more than the crystal can dissolve.", "A charged defect comes with free carriers or with other defects that balance its charge, and their own scattering is left out, as is any heat that carriers conduct. For a shallow dopant, the free carriers can scatter more than the dopant does.", "The charge's pull on the ions is included only within the supercell. In 16 tests in r²SCAN, carrying it on to 11 Å by Coulomb's law typically raised the added resistivity by about 10% (from −4 to +21%), so it's probably a little low here, unless other charges screen that pull. The rates at the lowest frequencies typically rose by half, and at most nearly threefold, while some others fell. In 56 more tests it moved the lowest resonance by over 10% in about a tenth, and at most by a factor of two.", "Spin–orbit coupling is left out.", "In r²SCAN, the added resistivity at 1e20 per cm³ changes by 1.7% without the finest mesh of wavevectors, by relaxation times, and by 8.4% if the second neighbours' own force constants come from the strain alone.", "The pure crystal's band gap closes, or nearly so, at Γ in r²SCAN and PBEsol. The supercells' k-points avoid Γ, and have a gap.", "The pure crystal's own force constants and scattering rates were calculated once beforehand, in 125 core-hours, which the runs below leave out.", "VASP prints its BRMIX warning once in a charged cell's first, rough run, since that starts from neutral atoms' density. That one is harmless."], "on r²SCAN": ["Left free, it lost some of the symmetry of r²SCAN's structure in the small supercell, but gained under 1 meV by that. The single k-point lacks that symmetry too and is the likely cause, so it was relaxed again with the symmetry held, and that is the structure used."]}, "run_times": ["r²SCAN relaxation in VASP, 4 runs (64 to 216 atoms): 420 to 1,697 s each on 32 vCPUs (AMD EPYC, Intel Xeon).", "r²SCAN relaxation in VASP (64 atoms): 65 s on 16 vCPUs (AMD EPYC).", "r²SCAN force constants in VASP (64 atoms): 1,047 s on 16 vCPUs (AMD EPYC).", "the change in the force constants, and the supercell's stability, 4 runs: 2 to 3 s each on 4 vCPUs (AMD EPYC, Intel Xeon).", "r²SCAN force constants in VASP, 2 runs (216 atoms): 1,861 to 2,712 s each on 32 vCPUs (AMD EPYC).", "the T-matrix, and the Boltzmann equation in phono3py, 3 runs: 277 to 334 s each on 16 vCPUs (AMD EPYC, Intel Xeon).", "the scattering's phase shifts, for any resonances, 3 runs: 80 to 118 s each on 16 vCPUs (Intel Xeon).", "HSE06 relaxation in VASP (64 atoms): 491 s on 16 vCPUs (AMD EPYC).", "HSE06 force constants in VASP (64 atoms): 1,936 s on 16 vCPUs (AMD EPYC).", "PBEsol relaxation in VASP, 2 runs (64 atoms): 353 to 369 s each on 16 vCPUs (Intel Xeon).", "PBEsol force constants in VASP (64 atoms): 243 s on 16 vCPUs (AMD EPYC)."]}